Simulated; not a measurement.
{"material": "amorphous SiO₂/largely crystalline HfO₂ with an oxide layer of 50% Ga and 50% In", "family": "dipole layers between amorphous silica and largely crystalline hafnia", "design": {"dopant": "Ga", "codopant": "In", "share": 50}, "added_cations_1e14_per_cm2": {"Ga": 3.63, "In": 3.63}, "method": "Learned potentials made this structure. NEP89 quenched the two films, and PET-MAD relaxed them, and then, with every mass set to 25 u, melted the middle of the stack at 5000 K, held it at 3200 K for 4.5 ps, cooled it to 1400 K in 9 ps and then to 100 K, and relaxed it. r²SCAN at 500 eV (PAW, Γ point, dipole correction) then relaxed it for up to 12 steps, towards 0.12 eV/Å. Atoms tagged 0 stayed where the potentials put them, and those tagged 2 moved as one body. The undoped stacks' and crystalline oxides' values were calculated beforehand in the DFT code, with the same PAW files. A threshold shift is the vacuum step of a blank, which is the same stack with a layer of HfO₂, less this stack's.", "check_against_measurements": "This method missed its check: for six elements, differences between mean shifts were 0.32 V off, where 0.25 was allowed and predicting no change gives 0.44. That supports a large change's direction, and not its size. The other quantities are unchecked. No measured shift was compared for Ga. No measured shift was compared for In.", "limits": "There is no silicon channel, gate metal or fixed charge, and the layer was put at the interface by hand. The potentials have no explicit long-range electrostatics. PET-MAD's energies favour large dipoles more than r²SCAN's do, so it probably exaggerates differences between layers. The slab's free faces can set its gap. The melt's height is fixed by an assumed volume for each oxide, which the added thickness mostly repeats.", "note": "This is one small glass. Its step scatters from glass to glass by 0.6 to 1.2 V, depending on the layer, so only the mean of many is a prediction. A state's shares are as the DFT code divides it among the atoms, and another division would give other shares.", "zero_of_the_shifts": "The blank only adds HfO₂ to HfO₂, which should shift nothing, yet its vacuum step lies 0.26 ± 0.05 V from that of the stack with no layer, for an unknown cause. So the zero of these shifts is unsure by about that much, and those from the blank were mostly more negative than the measured ones. This layer's mean shift is negative from the blank and positive from the stack with no layer, so the calculation doesn't show which way it moves a threshold.", "threshold_shift_of_all_cells_V": {"mean": -0.091, "standard_error": 0.069, "cells": 128, "mean_from_the_stack_with_no_layer": 0.173}, "r2SCAN": {"vacuum_step_hafnia_less_silica_eV": 0.345, "slab_gap_eV": 2.815, "highest_filled_state_shares": {"Si": 0.0, "O": 0.95, "Hf": 0.05, "In": 0.0, "Ga": 0.0}, "lowest_empty_state_shares": {"Si": 0.06, "O": 0.56, "Hf": 0.02, "In": 0.28, "Ga": 0.09}, "threshold_shift_V": -0.742, "largest_force_left_eV_per_angstrom": 0.077, "dopants": {"Ga": {"effective_coordination_number": 4.36, "oxygen_bond_angstrom": 1.901, "share_of_its_oxygens_on_Si": 0.59, "share_of_its_oxygens_on_Hf": 0.41}, "In": {"effective_coordination_number": 4.61, "oxygen_bond_angstrom": 2.128, "share_of_its_oxygens_on_Si": 0.56, "share_of_its_oxygens_on_Hf": 0.44}}, "Si_O_Si_bridges": 39, "oxygens_on_one_Si": 18, "O_O_bonds": 0}, "structure_from_the_learned_potentials": {"cell_angstrom": [10.5, 10.5, 30.0], "elements": "Si O O Si Si Si Si O O Si Si O Si O O O O O O Si O O Si O O O O Si O Si O Si O O O O O O Si O O O Si O Si O Si Si O Si O Si Si O O Si O O O O O O O Si O Si O O O O O O O O O O Hf O O O O O O Hf Hf O Hf Hf Hf Hf O Hf O O Hf Hf Hf O O O O O O Hf Hf O O O O O O O Hf O O Hf O O O O O Hf O Hf O O O O O O O Hf O Hf O Hf Hf O O O Hf O Hf Hf O In Ga In Ga O In O Ga O O In Ga O O O O O O O", "tags": "11100111110010101000110110011010100010101011100001110010100110110111010111121121121111111211121121112122112111212211122121112212122112112111221111111111111111111111", "positions_angstrom": [[5.3, 6.317, 15.142], [4.505, 4.524, 10.657], [2.999, 7.88, 12.59], [3.596, 3.694, 6.697], [5.059, 10.08, 8.517], [8.842, 4.512, 11.78], [0.4, 6.142, 14.357], [6.903, 6.262, 15.542], [8.781, 9.961, 12.094], [1.648, 7.371, 11.857], [6.963, 6.134, 8.284], [6.933, 4.547, 8.575], [9.788, 9.361, 10.947], [4.485, 0.013, 5.306], [1.737, 2.331, 13.208], [4.47, 0.942, 7.821], [1.101, 7.199, 15.352], [0.477, 1.61, 7.964], [4.698, 9.013, 7.369], [1.615, 8.083, 7.156], [0.667, 6.562, 12.845], [10.188, 5.806, 9.412], [4.222, 6.594, 6.65], [10.408, 4.349, 11.455], [7.954, 3.592, 10.833], [10.227, 4.294, 7.306], [6.672, 10.283, 8.683], [4.23, 0.593, 11.07], [0.719, 4.535, 14.592], [5.058, 1.201, 6.303], [8.278, 4.278, 13.337], [3.952, 9.093, 5.905], [10.065, 10.494, 9.815], [4.401, 7.62, 5.369], [2.312, 8.982, 5.946], [0.42, 6.954, 7.083], [5.688, 3.204, 13.993], [8.428, 6.353, 7.582], [4.392, 3.224, 9.724], [5.656, 6.439, 7.392], [0.715, 8.6, 11.278], [4.059, 3.789, 8.244], [1.988, 0.728, 13.283], [3.596, 1.986, 10.474], [7.217, 3.239, 9.433], [4.502, 2.638, 5.853], [7.608, 0.792, 7.784], [0.862, 3.185, 7.781], [8.03, 2.126, 8.656], [7.636, 7.41, 10.897], [8.835, 1.628, 13.582], [0.839, 4.99, 10.223], [9.959, 5.845, 7.822], [2.048, 3.235, 6.681], [8.872, 8.188, 10.256], [10.395, 0.1, 8.218], [6.74, 6.902, 9.678], [1.39, 3.783, 9.208], [3.802, 5.15, 6.048], [4.288, 9.92, 9.923], [3.074, 0.172, 12.185], [8.996, 0.065, 7.355], [0.517, 0.044, 13.174], [2.045, 3.674, 14.119], [0.916, 9.347, 7.957], [9.814, 0.524, 14.219], [5.84, 2.501, 9.72], [2.928, 4.724, 13.34], [6.688, 1.162, 6.468], [1.878, 6.14, 10.728], [2.917, 7.122, 7.564], [8.225, 6.08, 11.777], [3.371, 0.059, 20.477], [1.372, 3.582, 20.12], [6.629, 3.753, 20.182], [6.774, 0.3, 24.694], [7.659, 5.706, 17.384], [6.843, 8.978, 17.456], [8.704, 6.076, 23.053], [3.444, 7.817, 21.091], [3.978, 5.156, 19.788], [9.968, 4.036, 22.312], [6.341, 3.926, 17.455], [7.589, 2.717, 18.633], [5.114, 2.953, 16.119], [8.157, 0.868, 17.946], [2.851, 8.783, 19.522], [6.857, 9.85, 19.445], [0.182, 2.402, 21.349], [5.302, 5.876, 23.563], [9.353, 2.53, 19.703], [5.672, 2.26, 21.645], [2.505, 0.242, 17.916], [3.614, 9.468, 23.521], [10.126, 0.564, 18.61], [10.391, 5.967, 21.752], [7.641, 7.654, 22.347], [0.644, 2.196, 17.712], [10.36, 9.295, 17.672], [2.866, 2.953, 15.37], [6.686, 4.878, 24.537], [3.303, 7.436, 18.025], [0.406, 7.577, 22.817], [5.534, 9.919, 23.503], [3.532, 5.335, 17.826], [5.622, 6.389, 17.986], [7.448, 2.743, 22.604], [6.286, 6.103, 21.851], [9.22, 7.581, 21.032], [6.632, 8.362, 20.655], [2.026, 2.54, 22.438], [0.671, 0.62, 20.31], [2.778, 0.611, 22.266], [6.1, 7.947, 23.673], [0.906, 8.434, 19.972], [9.717, 7.699, 19.063], [6.126, 1.33, 19.522], [6.42, 0.332, 21.886], [4.66, 4.163, 22.54], [3.756, 3.054, 17.775], [3.548, 6.608, 24.065], [2.97, 4.107, 21.394], [1.66, 5.035, 17.502], [1.974, 1.397, 16.394], [8.583, 9.334, 22.965], [9.927, 0.868, 22.408], [8.874, 4.113, 17.658], [8.939, 2.464, 24.643], [7.795, 6.246, 19.274], [1.875, 5.702, 22.031], [4.494, 1.354, 23.09], [0.282, 4.11, 18.504], [4.449, 5.143, 15.873], [8.216, 0.992, 23.524], [9.219, 6.942, 17.23], [10.242, 9.402, 21.678], [8.34, 4.119, 23.738], [7.099, 2.124, 15.771], [4.691, 7.784, 15.536], [4.0, 2.489, 20.494], [2.498, 7.735, 22.821], [1.493, 9.666, 22.569], [6.006, 5.626, 19.999], [4.11, 1.229, 18.814], [2.734, 0.181, 14.665], [4.05, 9.106, 13.874], [7.673, 6.096, 13.752], [9.985, 8.332, 15.87], [6.954, 9.922, 12.476], [4.785, 9.538, 18.756], [4.749, 4.43, 12.605], [8.883, 9.842, 14.938], [7.502, 2.708, 14.09], [5.671, 0.587, 11.789], [6.759, 8.135, 12.02], [6.94, 0.04, 16.035], [5.073, 8.144, 17.499], [5.678, 6.104, 13.532], [0.265, 1.024, 15.462], [8.92, 9.704, 19.814], [4.985, 1.062, 16.797], [10.434, 5.822, 19.648], [6.042, 9.855, 14.158], [9.282, 6.549, 14.518]]}, "structure_after_r2SCAN": {"cell_angstrom": [10.5, 10.5, 30.0], "elements": "Si O O Si Si Si Si O O Si Si O Si O O O O O O Si O O Si O O O O Si O Si O Si O O O O O O Si O O O Si O Si O Si Si O Si O Si Si O O Si O O O O O O O Si O Si O O O O O O O O O O Hf O O O O O O Hf Hf O Hf Hf Hf Hf O Hf O O Hf Hf Hf O O O O O O Hf Hf O O O O O O O Hf O O Hf O O O O O Hf O Hf O O O O O O O Hf O Hf O Hf Hf O O O Hf O Hf Hf O In Ga In Ga O In O Ga O O In Ga O O O O O O O", "tags": "11100111110010101000110110011010100010101011100001110010100110110111010111121121121111111211121121112122112111212211122121112212122112112111221111111111111111111111", "positions_angstrom": [[5.309, 6.287, 15.172], [4.462, 4.53, 10.661], [3.018, 7.882, 12.602], [3.596, 3.694, 6.697], [5.059, 10.08, 8.517], [8.839, 4.527, 11.784], [0.414, 6.131, 14.377], [6.912, 6.206, 15.579], [8.81, 9.907, 12.107], [1.668, 7.367, 11.874], [6.963, 6.134, 8.284], [6.933, 4.547, 8.575], [9.806, 9.333, 10.944], [4.485, 0.013, 5.306], [1.792, 2.33, 13.203], [4.47, 0.942, 7.821], [1.108, 7.165, 15.396], [0.477, 1.61, 7.964], [4.698, 9.013, 7.369], [1.615, 8.083, 7.156], [0.676, 6.58, 12.87], [10.197, 5.805, 9.408], [4.222, 6.594, 6.65], [10.407, 4.36, 11.46], [7.966, 3.613, 10.819], [10.227, 4.294, 7.306], [6.672, 10.283, 8.683], [4.257, 0.591, 11.09], [0.722, 4.519, 14.586], [5.058, 1.201, 6.303], [8.272, 4.253, 13.327], [3.952, 9.093, 5.905], [10.065, 10.478, 9.812], [4.401, 7.62, 5.369], [2.312, 8.982, 5.946], [0.42, 6.954, 7.083], [5.687, 3.198, 13.981], [8.428, 6.353, 7.582], [4.383, 3.226, 9.733], [5.656, 6.439, 7.392], [0.74, 8.59, 11.265], [4.059, 3.789, 8.244], [2.02, 0.725, 13.313], [3.608, 1.976, 10.48], [7.219, 3.244, 9.435], [4.502, 2.638, 5.853], [7.608, 0.792, 7.784], [0.862, 3.185, 7.781], [8.03, 2.126, 8.656], [7.636, 7.416, 10.904], [8.83, 1.583, 13.536], [0.841, 4.991, 10.232], [9.959, 5.845, 7.822], [2.048, 3.235, 6.681], [8.886, 8.165, 10.251], [10.395, 0.1, 8.218], [6.75, 6.89, 9.681], [1.39, 3.783, 9.208], [3.802, 5.15, 6.048], [4.304, 9.927, 9.93], [3.118, 0.172, 12.219], [8.996, 0.065, 7.355], [0.55, 0.041, 13.192], [2.062, 3.669, 14.131], [0.916, 9.347, 7.957], [9.831, 0.519, 14.216], [5.841, 2.52, 9.736], [2.943, 4.738, 13.372], [6.688, 1.162, 6.468], [1.88, 6.133, 10.742], [2.917, 7.122, 7.564], [8.218, 6.092, 11.8], [3.344, 0.014, 20.518], [1.345, 3.529, 20.176], [6.594, 3.755, 20.225], [6.75, 0.246, 24.746], [7.654, 5.671, 17.44], [6.837, 8.932, 17.519], [8.68, 6.022, 23.106], [3.415, 7.769, 21.126], [3.964, 5.116, 19.831], [9.944, 3.982, 22.365], [6.355, 3.867, 17.46], [7.565, 2.694, 18.719], [5.145, 2.915, 16.125], [8.116, 0.864, 17.97], [2.821, 8.746, 19.57], [6.808, 9.805, 19.546], [0.161, 2.352, 21.418], [5.278, 5.822, 23.616], [9.318, 2.46, 19.78], [5.642, 2.227, 21.702], [2.516, 0.24, 17.928], [3.59, 9.414, 23.574], [10.076, 0.544, 18.679], [10.362, 5.916, 21.813], [7.616, 7.6, 22.4], [0.606, 2.158, 17.766], [10.339, 9.285, 17.716], [2.854, 2.95, 15.397], [6.662, 4.824, 24.59], [3.3, 7.403, 18.076], [0.382, 7.523, 22.87], [5.51, 9.865, 23.556], [3.537, 5.281, 17.864], [5.618, 6.345, 18.018], [7.424, 2.689, 22.656], [6.284, 6.035, 21.914], [9.193, 7.538, 21.085], [6.578, 8.282, 20.701], [2.002, 2.485, 22.491], [0.654, 0.572, 20.359], [2.754, 0.557, 22.318], [6.076, 7.893, 23.726], [0.876, 8.388, 20.01], [9.683, 7.657, 19.116], [6.108, 1.3, 19.621], [6.395, 0.278, 21.938], [4.636, 4.109, 22.592], [3.758, 3.014, 17.784], [3.524, 6.554, 24.118], [2.947, 4.061, 21.444], [1.659, 4.986, 17.565], [1.948, 1.416, 16.44], [8.559, 9.28, 23.017], [9.903, 0.814, 22.461], [8.86, 4.085, 17.763], [8.915, 2.409, 24.695], [7.777, 6.228, 19.316], [1.851, 5.648, 22.083], [4.47, 1.3, 23.142], [0.273, 4.08, 18.572], [4.461, 5.114, 15.9], [8.192, 0.938, 23.576], [9.214, 6.908, 17.262], [10.221, 9.349, 21.742], [8.316, 4.065, 23.791], [7.093, 2.07, 15.714], [4.71, 7.761, 15.559], [3.97, 2.452, 20.542], [2.474, 7.681, 22.874], [1.469, 9.612, 22.622], [5.979, 5.631, 20.059], [4.107, 1.203, 18.851], [2.752, 0.175, 14.701], [4.082, 9.098, 13.905], [7.687, 6.052, 13.806], [9.995, 8.309, 15.914], [6.98, 9.918, 12.507], [4.774, 9.506, 18.803], [4.752, 4.44, 12.609], [8.926, 9.835, 14.965], [7.495, 2.661, 14.051], [5.705, 0.594, 11.798], [6.732, 8.164, 11.982], [6.975, 0.011, 16.11], [5.066, 8.107, 17.548], [5.697, 6.094, 13.561], [0.263, 1.094, 15.438], [8.874, 9.664, 19.857], [5.064, 1.048, 16.881], [10.412, 5.784, 19.705], [6.074, 9.845, 14.185], [9.294, 6.522, 14.535]]}, "run_times": ["melt and quench of 2 cells with the learned potential PET-MAD, 64 runs (164 atoms): 2,065 to 4,685 s each on 4 vCPUs (AMD EPYC, Intel Xeon).", "r²SCAN relaxation, 128 runs (164 atoms): 97 to 764 s each on 16 vCPUs (AMD EPYC, Intel Xeon).", "HSE06 single point, 4 runs (164 atoms): 404 to 773 s each on 16 vCPUs (AMD EPYC, Intel Xeon)."]}